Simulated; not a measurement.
{"formula": "Zn2GeF8", "space_group": "C2/m", "property": "phonon spectrum", "method": {"name": "harmonic phonons by finite displacements in r²SCAN", "program": "The DFT code for the forces and phonopy 4.13 for the interpolation, with our own scripts for the force constants and sums", "known_error": "In our tests of r²SCAN on insulators without moments, the highest optical frequency at Γ, without any longitudinal shift, was typically 1.3% from the measured one (91 crystals) and the entropy at 298 K 1.2% (62), with nine in ten within about 6 and 4%, but one soft polar mode was 30% too low."}, "notes": ["The force constants are from frozen waves at 9 distinct wavevectors, on a superlattice that is at least 13 Å across.", "The LO–TO splitting is from Born charges and ε∞ found by perturbation theory with r²SCAN.", "The optical frequencies at Γ are without the shift of the longitudinal modes.", "The sums over the modes are given whether or not the crystal survives to each temperature, and leave out anharmonicity and thermal expansion.", "An instability between the calculated wavevectors could be missed, as could a weak one to a uniform strain.", "The Debye temperature is that of a Debye spectrum with the same mean frequency, and can lie far from the usual one, which rests on the sound waves.", "The dispersion's lines are in the reciprocal axes of the conventional cell, and run from Γ up to the wave that doubles the primitive cell. A point with * is interpolated, which is least sure for the lowest branches, and can make a real mode imaginary. At ζ = 0 the longitudinal modes have their shift for that direction.", "Wavevectors q are in the reciprocal axes of the conventional cell.", "The remaining notes are on the crystal's structure and ground state.", "The gap of a halide in r²SCAN is typically 25 to 35% too narrow, by our tests."], "structure": {"cell": {"a": 8.918, "b": 6.625, "c": 4.235, "beta": 90.51}, "sites": [["Zn", "4i", 0.3775, 0, 0.7498], ["Ge", "2a", 0, 0, 0], ["F", "4i", 0.1582, 0, 0.737], ["F", "4i", 0.3986, 0, 0.2568], ["F", "8j", 0.0961, 0.1926, 0.223]], "relaxed_in": "r²SCAN", "starting_structure": "a calculated one from the Alexandria database"}, "values": {"has_imaginary_modes": false, "highest_frequency_cm-1": 676, "optical_frequencies_at_gamma_cm-1": [70, 80, 117, 124, 130, 174, 181, 187, 196, 233, 235, 239, 260, 307, 310, 311, 313, 314, 328, 337, 360, 385, 404, 407, 476, 479, 592, 593, 606, 651], "highest_longitudinal_frequency_at_gamma_cm-1": 676, "frequencies_at_zone_boundary_cm-1": {"q = (1, 0, 0)": [41, 51, 70, 92, 104, 119, 125, 148, 159, 191, 202, 204, 224, 230, 238, 255, 294, 313, 317, 318, 342, 356, 364, 366, 370, 405, 405, 475, 549, 561, 600, 644, 660], "q = (0, 0, 1/2)": [53, 65, 68, 115, 121, 147, 150, 154, 156, 177, 198, 207, 220, 221, 251, 266, 274, 295, 297, 325, 327, 340, 342, 377, 404, 422, 428, 476, 481, 590, 590, 639, 647], "q = (1/2, 1/2, 0)": [53, 60, 83, 94, 119, 121, 132, 146, 154, 177, 182, 207, 216, 225, 248, 256, 277, 302, 310, 320, 338, 356, 365, 368, 386, 399, 410, 474, 530, 572, 596, 651, 673], "q = (1, 0, 1/2)": [79, 88, 103, 116, 124, 144, 149, 157, 176, 182, 190, 192, 213, 226, 246, 260, 270, 296, 307, 312, 313, 348, 354, 392, 396, 403, 429, 487, 549, 573, 589, 633, 635], "q = (1/2, 1/2, 1/2)": [79, 84, 115, 127, 128, 142, 151, 158, 165, 175, 194, 204, 214, 220, 226, 243, 260, 275, 295, 313, 339, 348, 356, 385, 393, 402, 444, 481, 539, 578, 596, 629, 644]}, "dispersion_cm-1": {"(ζ, 0, 0)": {"ζ = 0": [0, 0, 0, 70, 80, 117, 124, 130, 181, 187, 190, 196, 234, 235, 239, 260, 307, 311, 312, 314, 328, 333, 337, 384, 385, 405, 432, 476, 479, 593, 600, 651, 675], "ζ = 1/2*": [25, 35, 74, 90, 94, 120, 125, 125, 186, 187, 195, 200, 207, 228, 238, 257, 302, 312, 316, 318, 334, 340, 359, 375, 389, 396, 421, 477, 500, 592, 596, 648, 668], "ζ = 1": [41, 51, 70, 92, 104, 119, 125, 148, 159, 191, 202, 204, 224, 230, 238, 255, 294, 313, 317, 318, 342, 356, 364, 366, 370, 405, 405, 475, 549, 561, 600, 644, 660]}, "(0, ζ, 0)": {"ζ = 0": [0, 0, 0, 70, 80, 117, 124, 130, 174, 184, 196, 219, 233, 235, 260, 289, 307, 310, 311, 313, 318, 328, 360, 365, 385, 405, 407, 476, 479, 592, 606, 651, 675], "ζ = 1/2*": [48, 57, 64, 110, 119, 124, 130, 146, 153, 155, 202, 213, 216, 232, 246, 267, 278, 293, 318, 319, 339, 339, 369, 372, 383, 401, 406, 493, 496, 578, 627, 652, 653], "ζ = 1": [41, 51, 70, 92, 104, 119, 125, 148, 159, 191, 202, 204, 224, 230, 238, 255, 294, 313, 317, 318, 342, 356, 364, 366, 370, 405, 405, 475, 549, 561, 600, 644, 660]}, "(0, 0, ζ)": {"ζ = 0": [0, 0, 0, 80, 107, 117, 124, 130, 180, 181, 187, 196, 235, 239, 260, 295, 307, 311, 312, 314, 328, 331, 337, 385, 398, 405, 419, 476, 479, 593, 596, 645, 651], "ζ = 1/4*": [40, 43, 76, 95, 110, 124, 138, 147, 169, 182, 185, 200, 227, 229, 266, 275, 283, 303, 311, 321, 324, 335, 341, 388, 396, 413, 425, 475, 480, 591, 594, 642, 650], "ζ = 1/2": [53, 65, 68, 115, 121, 147, 150, 154, 156, 177, 198, 207, 220, 221, 251, 266, 274, 295, 297, 325, 327, 340, 342, 377, 404, 422, 428, 476, 481, 590, 590, 639, 647]}}, "density_of_states": {"bin_width_cm-1": 40, "percent_of_modes": [0, 5, 9, 11, 8, 10, 7, 9, 9, 8, 5, 1, 4, 1, 4, 4, 4]}, "mean_frequency_cm-1": 298, "mean_frequency_by_element_cm-1": {"Zn": 178, "Ge": 314, "F": 326}, "debye_temperature_of_the_mean_frequency_K": 572, "widest_gap_cm-1": 29, "branch_groups": [{"branches": 27, "range_cm-1": [0, 444], "kinetic_energy_percent": {"F": 69, "Zn": 22}}, {"branches": 2, "range_cm-1": [473, 550], "kinetic_energy_percent": {"F": 98}}, {"branches": 4, "range_cm-1": [561, 676], "kinetic_energy_percent": {"F": 82, "Ge": 17}}], "zero_point_energy_meV_per_atom": 55.5, "vibrational_free_energy_meV_per_atom": {"50 K": 55, "100 K": 53, "200 K": 42, "298 K": 23, "600 K": -76, "1000 K": -263}, "vibrational_entropy_J_per_K_mol_atoms": {"50 K": 1.7, "100 K": 6.0, "200 K": 15.3, "298 K": 22.8, "600 K": 38.5, "1000 K": 50.8}, "isochoric_heat_capacity_J_per_K_mol_atoms": {"50 K": 3.6, "100 K": 9.5, "200 K": 17.1, "298 K": 20.5, "600 K": 23.6, "1000 K": 24.5}, "isochoric_specific_heat_at_298_K_J_per_g_K": 0.635, "mean_on_site_force_constant_N_per_m": {"Zn": 160, "Ge": 585, "F": 149}, "rms_displacement_along_one_axis_at_298_K_Å": {"Zn": 0.095, "Ge": 0.081, "F": 0.111}, "rms_displacement_along_one_axis_at_0_K_Å": {"Zn": 0.044, "Ge": 0.036, "F": 0.062}, "rms_displacement_by_axis_at_298_K_Å": {"Zn": {"a": 0.086, "b": 0.091, "c": 0.108}, "Ge": {"a": 0.079, "b": 0.073, "c": 0.089}, "F": {"a": 0.108, "b": 0.114, "c": 0.111}}}, "ground_state": {"method": "r²SCAN", "program": "dft", "energy_above_hull_meV_per_atom": 64, "magnetic_order": "none"}, "notes_on_the_results": {"notes": ["The zone's boundary is listed only where a wave doubles the cell. The softest mode there has 48% of its kinetic energy on Zn, 33% on F and 19% on Ge, and moves the atoms mostly along c. Zn moves furthest."]}, "run_times": {"this_property": ["r²SCAN single point, 92 runs: from 11 s (11 atoms, 96 k-points) to 31 s (22 atoms, 48 k-points) on 4 vCPUs (Intel Xeon), summing to 35 min.", "r²SCAN single point, 39 runs (44 atoms, 24 k-points): 8 to 25 s each on 16 vCPUs, summing to 10 min.", "r²SCAN DFPT permittivity and Born charges with their ground state (11 atoms, 80 k-points, further k-points of its own for the field's response): 6 s on 16 vCPUs (AMD EPYC).", "phonopy, phonon spectrum and thermal properties from given force constants (11 atoms): 3 s on 4 vCPUs (AMD EPYC).", "phonopy, phonon density of states from given force constants (11 atoms): 2 s on 4 vCPUs (AMD EPYC).", "phonopy, phonon dispersion from given force constants (11 atoms): 1 s on 4 vCPUs (AMD EPYC).", "Together these used 5.1 vCPU-hours."]}}